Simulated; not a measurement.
{"property": "adsorption energy", "adsorbate": "ZrCl4", "adsorbate_name": "zirconium tetrachloride", "adsorbate_formula": "Cl4Zr", "surface": "Ru(0001), with a full layer of H in fcc hollows", "series": ["Adsorption of compounds of Zr on Ru(0001), with a full layer of H in fcc hollows, changing the ligands", "Adsorption of the compounds MCl4 on Ru(0001), with a full layer of H in fcc hollows, changing the central atom M", "Adsorption of ZrCl4 on Ru(0001), changing how the surface is ended"], "definition": "The energy of the slab with one adsorbate, less those of the relaxed clean slab and the free adsorbate, so that a negative one means binding. It has no zero-point, thermal or spin–orbit term.", "method": "Plane-wave PAW DFT, with a dipole correction and Gaussian smearing of 0.2 eV, extrapolated to none. r²SCAN+rVV10 relaxed the slabs at a cutoff of 570 eV with a shifted 2×2 mesh, and their energies are single points with a shifted 3×3 mesh. rev-vdW-DF2 and vdW-DF2 each relaxed the lowest structure and its references again, with no search of its own (so a looser form may be lower in it) and with the slab scaled to its own lattice, at 510 eV (570 for vdW-DF2). The free adsorbate is in a box, at Γ with 0.01 eV of smearing. The DFT code's cutoffs are the middle of a smooth edge, and its single points have its search for lower electronic states. The slab's runs have no spin.", "slab": "The slab was cut from the bulk crystal, with 4 atomic layers. The lowest 2 are held at the bulk's places. Its cell has 64 Ru and 16 H, and one adsorbate on one side, which is 0.99 per nm².", "search": "The learned potential PET-MAD with D3 and another learned potential proposed poses from 208 starts and 48 further moves. DFT took a few steps in 10 trials, and went on to relax 4. The search was for the whole molecule, and didn't look for its reactions, whose products may lie much lower. Starts were put in contact, so a barrier may lie between the gas and a structure here.", "known_errors": "This sort of face wasn't checked against measurements. On others r²SCAN+rVV10 mostly bound small adsorbates too strongly, with mean errors of 23% for atoms, radicals and CO on bare metals, 31% for other molecules there and 41% on bare conducting compounds. Against the RPA on its own structures, on Cu, Ru, Mo and TiN, r²SCAN+rVV10 bound molecules more strongly by 0.42 eV on average (44%, in 38 cases), and atoms and radicals by 0.45 eV (12%, in 17). rev-vdW-DF2 did so by 21% and 13%. In 70 random cases, two searches that were at least as thorough as this one differed by over 0.05 eV in five (by up to 1.2 eV, or about 50%), and in a sixth only one of them found a minimum with the molecule whole. So a lower structure is missed in a few per cent or more. In 25 cases, 1.3 to 2 times the area moved the energy by 0.02 eV on average (1%), and 0.19 at most. On ten metallic faces two more held layers moved CO's and O's energies by 0.06 eV on average (2%), and by 0.13 at most.", "adsorption_energy_eV": {"r²SCAN+rVV10": -0.51, "rev-vdW-DF2": -0.41, "vdW-DF2": -0.42}, "agreement": "The 3 functionals agree on the sign. They span 0.10 eV, or 20% of r²SCAN+rVV10's value.", "log10_of_the_desorption_rate_per_s": {"about": "Only an estimate, which takes the binding energy for the barrier. Its prefactor of 1e16 per second is assumed, and could be off by two or three powers of ten. Each 0.1 eV of error in the energy is about another, and r²SCAN+rVV10 mostly binds too strongly, so the true rate is probably higher, and may lie outside the range. A reaction may come first.", "150 °C": {"r²SCAN+rVV10": 10, "range_over_the_functionals": [10, 11]}, "300 °C": {"r²SCAN+rVV10": 12, "range_over_the_functionals": [12, 12]}}, "in_r²SCAN+rVV10": {"geometry": {"about": "A bond here is a distance within 0.4 Å of the sum of two covalent radii, or 0.3 Å with H.", "binding": "No atom of it is within bonding distance of the surface, and it has no ordinary hydrogen bond.", "pair_that_comes_nearest_to_a_bond_ang": {"adsorbate Cl to surface Ru": 3.9}, "height_of_its_lowest_Cl_over_the_outermost_Ru_ang": 3.84, "its_most_changed_bonds_free_and_adsorbed_ang": {"Zr–Cl": [[2.323, 2.327], [2.323, 2.327], [2.323, 2.32], [2.324, 2.327]]}, "largest_move_in_the_slab_but_for_H_ang": {"Ru": 0.0}, "shortest_distance_to_its_periodic_images_ang": 6.95}, "parts_of_the_energy_eV": {"straining_the_slab": 0.0, "straining_the_adsorbate": 0.0, "joining_the_two_in_those_shapes": -0.51}, "rVV10's_term_within_the_whole_eV": -0.41, "bader_charges_e": {"net_on_the_adsorbate's_atoms": -0.02}, "dipole_of_the_free_adsorbate_debye": 0.01, "work_function_clean_and_covered_eV": [5.08, 5.07], "d_band_centre_of_the_clean_site_from_the_fermi_level_eV": {"Ru": -1.82}, "vibrations": {"about": "Harmonic and unscaled. The slab is fixed. Modes against the surface are rough, and those under 100 cm⁻¹ aren't listed.", "free_per_cm": [425, 423, 422, 373, 105, 104, 104], "adsorbed_per_cm": [424, 415, 415, 371, 109, 109, 101], "change_of_zero_point_energy_on_adsorption_eV": 0.01}, "other_relaxed_structures": [{"binding": "Its Zr is bonded to 1 Ru of the surface; 1 of its Cl is bonded to 1 Ru of the surface.", "closest_bonds": ["adsorbate Zr (which had bonds to 4 Cl) to surface Ru (which had 3 H among its neighbours), 2.92 Å", "adsorbate Cl (which had bonds to 1 Zr) to surface Ru (which had 3 H among its neighbours), 2.76 Å"], "energy_from_the_same_zero_eV": -0.05}], "structure": {"about": "In Å, from the slab's nearest atom, with z along the outward normal.", "cell_ang": [[10.788, 0.0, 0.0], [-5.394, 9.343, 0.0], [0.0, 0.0, 28.0]], "adsorbate": ["Zr -2.70 0.01 3.54", "Cl -0.79 1.11 2.81", "Cl -2.70 -2.21 2.82", "Cl -2.71 0.01 5.86", "Cl -4.62 1.11 2.81"], "nearest_atoms_of_the_slab": ["H 0.00 0.00 0.00", "H -5.41 0.00 0.00", "H -1.35 -2.33 0.00", "H -4.05 2.35 0.00", "H -4.06 -2.33 0.00", "H -1.36 2.35 0.00", "H -2.70 0.01 0.01", "H -2.71 -4.66 0.01", "H 1.34 2.34 0.01", "H -6.75 2.34 0.01", "Ru -4.05 0.79 -1.03", "Ru -1.36 0.79 -1.03", "Ru -2.71 -1.55 -1.03"]}}, "as_the_other_functionals_relaxed_it": {"rev-vdW-DF2": {"lattice_longer_by_percent": 0.5, "distance_from_its_Cl_to_Ru_ang": 3.98}, "vdW-DF2": {"lattice_longer_by_percent": 3.6, "distance_from_its_Cl_to_Ru_ang": 4.08}}, "orbital_levels_from_the_vacuum_eV": {"about": "An empty level within 1.2 eV of the vacuum is left out.", "r²SCAN+rVV10": {"free_adsorbate": {"highest_filled": -8.67, "lowest_empty": -3.37}}}, "runs_below": "They are those on the slab with its adsorbate, and any that ran out of memory. The references' had like inputs, and are left out with their warnings. The first steps were stopped after six on purpose, which the DFT code can call a failure.", "run_times": ["relaxations with a learned potential, and not DFT (85 atoms): 18 s on one shared H100.", "search for poses with the learned potential PET-MAD-S 1.6.0 and D3 (85 atoms): 516 s on 16 vCPUs (Intel Xeon).", "r²SCAN+rVV10 first steps from several poses in the DFT code, 3 runs (85 atoms): 273 to 773 s each on 8 vCPUs (AMD EPYC).", "r²SCAN+rVV10 relaxation, 4 runs (85 atoms): 67 to 212 s each on 8 vCPUs (AMD EPYC).", "r²SCAN+rVV10 forces at displaced structures, for vibrations, in the DFT code (85 atoms): 1,788 s on 8 vCPUs (AMD EPYC).", "run in the DFT code that needed more memory: 3,325 s on 8 vCPUs (Intel Xeon).", "r²SCAN+rVV10 single point (85 atoms): 489 s on 16 vCPUs (Intel Xeon).", "r²SCAN+rVV10 single point, 3 runs (85 atoms): 2,762 to 2,789 s each on 8 vCPUs (Intel Xeon).", "rev-vdW-DF2 relaxation (85 atoms): 70 s on 8 vCPUs (AMD EPYC).", "rev-vdW-DF2 single point (85 atoms): 84 s on 8 vCPUs (AMD EPYC).", "vdW-DF2 relaxation (85 atoms): 213 s on 8 vCPUs (AMD EPYC).", "vdW-DF2 single point (85 atoms): 102 s on 8 vCPUs (AMD EPYC)."]}